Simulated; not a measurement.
{"formula": "Au5In", "space_group": "R32", "property": "Mössbauer parameters", "of": {"nucleus": "197Au"}, "method": {"name": "r²SCAN", "program": "dft", "known_error": "Those of linear gold(I) were 11 to 38% too small, and those of square-planar gold(III) up to 1.9 mm/s off, most of all where the measured one is near zero."}, "notes": ["Spin–orbit coupling is left out, which can move the gradients at and beside Au and In. In our tests it moved some heavy elements' by next to nothing, and Bi's in Bi₂Se₃ by over half."], "caution": "Some of these results are doubtful; see the notes after them.", "values": {"sites": {"Au1": {"isomer_shift_mm_per_s": null, "quadrupole_splitting_mm_per_s": -0.42, "Vzz_1e21_V_per_m2": -3.98, "asymmetry": 0, "Vzz_axis": "along c"}, "Au2": {"isomer_shift_mm_per_s": null, "quadrupole_splitting_mm_per_s": 0.87, "Vzz_1e21_V_per_m2": 8.11, "asymmetry": 0.22, "Vzz_axis": "at 75° to its shortest bond (to Au)"}}}, "structure": {"cell": {"a": 5.071, "c": 14.601}, "sites": [["Au", "6c", 0, 0, 0.1682], ["Au", "9d", 0.6686, 0, 0], ["In", "3b", 0, 0, 0.5]], "relaxed_in": "r²SCAN", "starting_structure": "a calculated one, made by putting other elements into a structure from the Materials Project or the Crystallography Open Database and relaxing it with the learned potential PET-OMat"}, "ground_state": {"method": "r²SCAN", "program": "dft", "energy_above_hull_meV_per_atom": 0, "magnetic_order": "none"}, "notes_on_the_results": {"notes": ["The parameters are for atoms at rest. Velocities are for the γ ray of 77.3 keV. The splitting has the sign of eQVzz, for the ground level's tabulated quadrupole moment Q of +547 mb (Stone, IAEA, INDC(NDS)-0833, 2021). A site's number counts its element's sites in the structure's order.", "At Au1 the isomer shift comes out as −0.01 mm/s.", "At Au1, a coarser mesh of k-points changes the quadrupole splitting by 0.03 mm/s.", "At Au2 the isomer shift comes out as −0.55 mm/s.", "By Löwdin's projections in the DFT code, Au1's d orbitals hold 9.74 electrons, and dxy + dx²−y² − (dxz + dyz)/2 − dz² is −0.03, with z along the axis of Vzz; Au2's d orbitals hold 9.75 electrons, and dxy + dx²−y² − (dxz + dyz)/2 − dz² is +0.03, with z along the axis of Vzz. These counts move charge from anions to cations, so they compare only between sites with like neighbours, and to about 0.03 electron. A positive imbalance makes Vzz more positive, but uneven p orbitals, which aren't counted, often outweigh it.", "The isomer shift is against a source in Pt, from the density at the nucleus by a straight line that is fitted to the measured shifts of 12 sites. It misses those by nearly a fifth of their range, so the shift isn't given as a value."]}, "run_times": {"this_property": ["r²SCAN single point with electric field gradients (6 atoms, 3,584 k-points): 6.6 min on 4 vCPUs (Intel Xeon).", "r²SCAN single point with electric field gradients on a coarser k-mesh as a check (6 atoms, 2,000 k-points): 74 s on 4 vCPUs (Intel Xeon).", "r²SCAN single point (6 atoms, 800 k-points): 21 s on 4 vCPUs (AMD EPYC).", "Together these used 33 vCPU-minutes."]}}